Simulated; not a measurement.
{"formula": "Cu3PTe4", "space_group": "Pmn2_1", "property": "relaxed structure and formation energy", "method": {"name": "r²SCAN+rVV10", "program": "dft"}, "notes": ["A learned potential took the relaxation's first steps, and DFT finished it. No distortion of lower symmetry was looked for, except any that an order of spins or orbitals brings, so the crystal may be unstable against one.", "The values with spin–orbit coupling rest on a further run, with no atom moved. All the others leave it out.", "The hull is built from a list of measured and predicted phases of these elements, in the same method. Most of those were relaxed by a learned potential and then loosely by DFT, which in a few left the potential's cell as it was.", "In our tests the cohesive energies of 22 transition metals missed by 0.4 eV per atom on average, and a compound carries its elements' errors in proportion.", "The states at the Fermi level are averaged over about 0.1 eV.", "A label such as Cu1 counts that element's sites, in the structure's order.", "The formation energy is relative to fcc Cu, black P (measured enthalpies usually start from red P or else from white P, which lies higher) and trigonal Te.", "Our list of phases has no other structure of this formula, so none was compared.", "r²SCAN+rVV10 puts Cu's and Ag's filled d levels too high, so such a compound's gap is typically 0.6 to 1.1 eV too narrow, and can close."], "structure": {"cell": {"a": 8.271, "b": 7.125, "c": 6.821}, "sites": [["Cu", "2a", 0, 0.1589, 0], ["Cu", "4b", 0.2472, 0.3254, 0.4923], ["P", "2a", 0, 0.8303, 0.4975], ["Te", "2a", 0, 0.1612, 0.6259], ["Te", "2a", 0, 0.8237, 0.1251], ["Te", "4b", 0.2506, 0.6602, 0.6215]], "relaxed_in": "r²SCAN+rVV10", "before_relaxation": {"source": "a guess, made by putting other elements into another crystal's structure, and relaxing or resizing it with learned potentials", "space_group": "Pmn2_1", "cell": {"a": 8.315, "b": 7.178, "c": 6.866}, "sites": [["Cu", "2a", 0, 0.16, 0], ["Cu", "4b", 0.2476, 0.3284, 0.4958], ["P", "2a", 0, 0.8307, 0.4984], ["Te", "2a", 0, 0.1609, 0.627], ["Te", "2a", 0, 0.8249, 0.1257], ["Te", "4b", 0.2498, 0.6632, 0.624]]}}, "values": {"formation_energy_eV_per_atom": -0.014, "energy_above_hull_meV_per_atom": 61, "cohesive_energy_eV_per_atom": 3.26, "band_gap_eV": 0.0, "states_at_fermi_level_per_eV_per_atom": 0.12, "unenhanced_sommerfeld_coefficient_mJ_per_K2_per_mol_of_atoms": 0.29, "density_g_per_cm3": 6.05, "volume_Å3_per_atom": 25.12, "magnetic_order": "none", "formation_energy_with_spin_orbit_eV_per_atom": -0.009, "band_gap_with_spin_orbit_eV": 0.0, "states_at_fermi_level_with_spin_orbit_per_eV_per_atom": 0.15, "dimensions_of_bonding": 3, "is_polar": true, "nearest_neighbours_Å": {"Cu–Te": 2.51, "P–Te": 2.51}, "neighbours": {"Cu1": "4 Te (1 at 2.54, 1 at 2.55 and 2 at 2.57 Å) [CuTe₄ tetrahedron]", "Cu2": "4 Te (1 at 2.51, 2 at 2.53 and 1 at 2.54 Å) [CuTe₄ tetrahedron, angles 105 to 113°]", "P": "4 Te (1 at 2.51, 1 at 2.54 and 2 at 2.55 Å)", "Te1": "1 P at 2.51 Å and 3 Cu (2 at 2.53 and 1 at 2.55 Å)", "Te2": "3 Cu (2 at 2.51 and 1 at 2.54 Å) and 1 P at 2.54 Å", "Te3": "3 Cu (1 at 2.53, 1 at 2.54 and 1 at 2.57 Å) and 1 P at 2.55 Å"}, "lowest_mixture_of_other_formulas": [{"formula": "CuTe", "space_group": "Pmmn", "share_of_atoms": 0.625, "formation_energy_eV_per_atom": -0.069, "structure_is_from": "the Materials Project"}, {"formula": "CuP2", "space_group": "P2_1/c", "share_of_atoms": 0.188, "formation_energy_eV_per_atom": -0.168, "structure_is_from": "the Materials Project"}, {"formula": "Te", "share_of_atoms": 0.188}], "energy_above_that_mixture_meV_per_atom": 61}, "notes_on_the_results": {"notes": ["The relaxed crystal is itself among the listed phases, one built by analogy with a form of Cu₃PSe₄.", "No lower state came from starting with parallel spins.", "It has no gap, as the valence and conduction bands overlap, by at least 0.31 eV.", "With spin–orbit coupling it has no gap, as the valence and conduction bands overlap by at least 0.32 eV. Without it there is none, as they overlap by at least 0.31 eV. The two overlaps come from different k-points, so a change in them needn't all be the coupling's."], "on_the_method": {"known_error": "On compounds with a large volume per atom in our tests, it missed measured formation enthalpies by 0.06 eV per atom and volumes by 1.7% on average. Its competing phases and elements may have used any of our builds. Put on one zero, their energies agreed within 0.13 meV per atom in nine of ten, but about one magnetic run in fifty ended in another state."}}, "run_times": {"relaxation_and_ground_state": ["The learned potential PET-MAD, first guess at the structure, which DFT may not use (16 atoms): 10 s on 4 vCPUs (AMD EPYC).", "r²SCAN+rVV10 single point, 2 runs (16 atoms): 34 s (96 k-points, light settings) and 43 s (36 k-points, spin-polarised) on 4 vCPUs (AMD EPYC).", "r²SCAN+rVV10 single point, 3 runs (16 atoms): from 19 s (96 k-points, spin-polarised, light settings) to 23 s (240 k-points) on 16 vCPUs (AMD EPYC), summing to 63 s.", "r²SCAN+rVV10 relaxation (16 atoms, 96 k-points, 5 steps): 28 s on 16 vCPUs (AMD EPYC).", "r²SCAN+rVV10 single point with band energies, 4 runs (16 atoms, 120 k-points): from 18 s (bands at 14 k-points) to 1.8 min (bands at 356 k-points) on 16 vCPUs (AMD EPYC), summing to 3.2 min.", "r²SCAN+rVV10 single point with density of states (16 atoms, 54 k-points, 432-point k-mesh for the density of states): 25 s on 16 vCPUs (AMD EPYC).", "r²SCAN+rVV10+SOC single point with density of states (16 atoms, 54 k-points, 432-point k-mesh for the density of states): 78 s on 16 vCPUs (AMD EPYC).", "r²SCAN+rVV10+SOC single point with band energies (16 atoms, 54 k-points, bands at 15 k-points): 34 s on 16 vCPUs (AMD EPYC).", "Together these used 2.0 vCPU-hours."]}}